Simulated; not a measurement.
{"formula": "TiCuSb", "space_group": "I4/mmm", "property": "plasma frequency and Fermi velocity", "method": {"name": "r²SCAN", "program": "The DFT code and BoltzTraP2 26.3.1", "known_error": "In our tests on 28 metals, its plasma frequencies missed the measured ones by 13% in the median and were mostly too high, most of all in the magnets Fe and FeSn, at 1.7 and 2.6 times the measured."}, "notes": ["BoltzTraP2 interpolated the bands from 180 irreducible k-points. The sums over the Fermi surface are at 300 K, without spin–orbit coupling. The plasma frequency is Drude's, unscreened. All electrons are taken to have one mean free path λ, which isn't calculated. Correlations that make electrons heavier are left out."], "structure": {"cell": {"a": 3.918, "c": 13.48}, "sites": [["Ti", "4e", 0, 0, 0.1574], ["Cu", "4c", 0, 0.5, 0], ["Sb", "4e", 0, 0, 0.36]], "relaxed_in": "r²SCAN", "starting_structure": "a calculated one from the Alexandria database"}, "values": {"plasma_frequency_eV": 3.42, "rms_fermi_velocity_1e5_m_per_s": 3.93, "resistivity_times_mean_free_path_1e-16_ohm_m2": 17.3, "lowest_plasma_frequency_eV": 2.37, "highest_plasma_frequency_eV": 3.84, "resistivity_times_mean_free_path_along_best_axis_1e-16_ohm_m2": 14.3, "resistivity_times_mean_free_path_along_worst_axis_1e-16_ohm_m2": 30.2}, "ground_state": {"method": "r²SCAN", "program": "dft", "energy_above_hull_meV_per_atom": 110, "magnetic_order": "none"}, "notes_on_the_results": {"notes": ["The plasma frequency is 3.84 eV in the ab plane and 2.37 along c, with a root mean square of 3.42. On their own k-mesh, these sums have 0.50 states per eV and atom at the Fermi level.", "The resistivity times λ is 14.3 × 10⁻¹⁶ Ω m² in the ab plane and 30.2 along c, with a harmonic mean of 17.3."]}, "run_times": {"this_property": ["r²SCAN single point with band energies, 3 runs (6 atoms, 400 k-points): from 12 s (bands at 87 k-points) to 43 s (bands at 320 k-points) on 4 vCPUs (Intel Xeon), summing to 74 s.", "BoltzTraP2, band interpolation and Boltzmann transport, 2 runs (6 atoms): 3 s (6 bands, 87 irreducible k-points) and 3 s (7 bands, 180 irreducible k-points) on 4 vCPUs (AMD EPYC).", "Together these used 5.3 vCPU-minutes."]}}